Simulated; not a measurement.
{"formula": "Sc2MgZn3", "space_group": "P4/mmm", "property": "electric field gradients and quadrupole couplings", "method": {"name": "r²SCAN", "program": "dft", "known_error": "In our tests on 74 crystals, 83 quadrupole couplings of various elements lay typically 10% from the measured ones, and within 25% four times in five, though small ones can be far off."}, "notes": ["The gradients are for atoms at rest. Vzz is the tensor's principal value of largest size. A coupling is the size of eQVzz/h, for the isotope's tabulated quadrupole moment Q (Stone, IAEA, INDC(NDS)-0833, 2021). A site's number counts its element's sites in the structure's order."], "caution": "Some of these results are doubtful; see the notes after them.", "structure": {"cell": {"a": 3.302, "c": 9.951}, "sites": [["Sc", "2g", 0, 0, 0.3329], ["Mg", "1a", 0, 0, 0], ["Zn", "1d", 0.5, 0.5, 0.5], ["Zn", "2h", 0.5, 0.5, 0.1664]], "relaxed_in": "r²SCAN", "starting_structure": "a calculated one from the Alexandria database"}, "values": {"sites": {"Sc": {"Vzz_1e21_V_per_m2": 0.31, "asymmetry": 0.0, "Vzz_axis": "along c", "isotope": "45Sc", "quadrupole_coupling_size_MHz": 1.64, "highest_NQR_line_MHz": 0.352}, "Mg": {"Vzz_1e21_V_per_m2": -0.76, "asymmetry": 0.0, "isotope": "25Mg", "quadrupole_coupling_size_MHz": 3.68, "highest_NQR_line_MHz": 1.1}, "Zn1": {"Vzz_1e21_V_per_m2": 1.85, "asymmetry": 0.0, "isotope": "67Zn", "quadrupole_coupling_size_MHz": 5.47, "highest_NQR_line_MHz": 1.64}, "Zn2": {"Vzz_1e21_V_per_m2": -0.2, "asymmetry": 0.0, "isotope": "67Zn", "quadrupole_coupling_size_MHz": 0.587, "highest_NQR_line_MHz": 0.176}}}, "ground_state": {"method": "r²SCAN", "program": "dft", "energy_above_hull_meV_per_atom": 50, "magnetic_order": "none"}, "notes_on_the_results": {"notes": ["At Sc, a coarser mesh of k-points changes the gradient by 8%.", "At Mg, Zn1 and Zn2, a coarser mesh of k-points may change the gradient by up to a quarter, or by 0.04 × 10²¹ V/m² where it is small.", "The remaining notes are on the crystal's structure and ground state.", "Another structure of this formula, one from Alexandria in space group P-3m1, lies 44 meV per atom below the crystal."]}, "run_times": {"this_property": ["r²SCAN single point with electric field gradients (6 atoms, 3,610 k-points): 10 s on 16 vCPUs (AMD EPYC).", "r²SCAN single point with electric field gradients (6 atoms, 1,800 k-points): 24 s on 4 vCPUs (Intel Xeon).", "Together these used 4.3 vCPU-minutes."]}}